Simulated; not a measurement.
{"formula": "YMn2O5", "space_group": "Pbam", "property": "electronic permittivity and Born charges", "method": {"name": "HSE06 perturbation theory, with the ions held, on the structure from r²SCAN+U (U = 1.7 eV on Mn), in its magnetic order and averaged over that order's domains", "program": "dft", "known_error": "In our tests of HSE06 on 15 magnetic insulators, beside four in which it gave no value or didn't finish, the electronic permittivity was typically 6% from the measured one, and no crystal's mean error was much over 10%, except in two compounds of Eu, whose values were 20 and 51% too high."}, "notes": ["The indices and the reflectance, at normal incidence, hold well below the gap and above the vibrations, and the polarisability is by Clausius and Mossotti's relation. A single permittivity is a mean over directions, and the single index and the reflectance follow from the mean electronic permittivity. The principal indices are listed lowest first, and the birefringence is their spread.", "Tensors have x along a and y in the plane of a and b, and a Born tensor is that of the atom at its site's listed position, with a row for each direction of the field. An element's sites are numbered in the structure's order.", "The structure's stability wasn't tested in HSE06.", "The remaining notes are on the crystal's structure and ground state.", "In our tests on oxides, the gap in r²SCAN with a U missed measured ones by 0.5 eV on average, and was about as often too wide as too narrow.", "r²SCAN+U can choose the wrong magnetic order, or give one to a crystal that really has none."], "structure": {"cell": {"a": 7.266, "b": 8.49, "c": 5.686}, "sites": [["Y", "4g", 0.1379, 0.3288, 0], ["Mn", "4e", 0, 0, 0.2548], ["Mn", "4h", 0.0873, 0.6507, 0.5], ["O", "4f", 0, 0.5, 0.2713], ["O", "4g", 0.1624, 0.056, 0], ["O", "4h", 0.1512, 0.0675, 0.5], ["O", "8i", 0.1053, 0.794, 0.2428]], "relaxed_in": "r²SCAN+U (U = 1.7 eV on Mn)", "starting_structure": "a calculated one from the Materials Project"}, "values": {"electronic_permittivity": 5.26, "refractive_index": 2.29, "principal_refractive_indices": [2.103, 2.358, 2.407], "birefringence": 0.304, "reflectance_below_the_gap": 0.154, "electronic_polarisability_Å3_per_formula_unit": 12.3, "electronic_permittivity_tensor": [[4.42, 0, 0], [0, 5.56, 0], [0, 0, 5.8]], "born_charges_e": [{"site": "Y", "mean": 3.98, "tensor": [[4.18, 0.55, 0], [0.29, 3.82, 0], [0, 0, 3.95]]}, {"site": "Mn1", "mean": 4.14, "tensor": [[2.46, -0.45, 0], [-0.62, 4.12, 0], [0, 0, 5.84]]}, {"site": "Mn2", "mean": 3.26, "tensor": [[2.47, 0.08, 0], [0.35, 4.12, 0], [0, 0, 3.19]]}, {"site": "O1", "mean": -2.34, "tensor": [[-1.6, -0.1, 0], [-0.17, -2.83, 0], [0, 0, -2.6]]}, {"site": "O2", "mean": -2.4, "tensor": [[-1.81, -0.19, 0], [-0.1, -2.02, 0], [0, 0, -3.37]]}, {"site": "O3", "mean": -2.15, "tensor": [[-2.21, -0.65, 0], [-0.7, -1.22, 0], [0, 0, -3.03]]}, {"site": "O4", "mean": -2.24, "tensor": [[-1.74, 0.38, 0.1], [0.4, -2.99, 0.62], [0.25, 0.49, -1.99]]}]}, "ground_state": {"method": "r²SCAN+U", "program": "dft", "energy_above_hull_meV_per_atom": 0, "magnetic_order": "antiferromagnetic"}, "run_times": {"this_property": ["HSE06 single point (64 atoms, 8 k-points, spin-polarised): 36 min on 16 vCPUs (AMD EPYC).", "HSE06 DFPT permittivity and Born charges with their ground state (64 atoms, 8 k-points, spin-polarised): 91 min on 32 vCPUs (AMD EPYC).", "Together these used 58 vCPU-hours."]}}